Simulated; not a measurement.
{"material": "amorphous SiO₂/largely crystalline HfO₂ with an oxide layer of 75% Th and 25% Al", "family": "dipole layers between amorphous silica and largely crystalline hafnia", "design": {"dopant": "Th", "codopant": "Al", "share": 25}, "added_cations_1e14_per_cm2": {"Al": 1.81, "Th": 5.44}, "method": "Learned potentials made this structure. NEP89 quenched the two films, and PET-MAD relaxed them, and then, with every mass set to 25 u, melted the middle of the stack at 5000 K, held it at 3200 K for 4.5 ps, cooled it to 1400 K in 9 ps and then to 100 K, and relaxed it. r²SCAN at 500 eV (PAW, Γ point, dipole correction) then relaxed it for up to 12 steps, towards 0.12 eV/Å. Atoms tagged 0 stayed where the potentials put them, and those tagged 2 moved as one body. The undoped stacks' and crystalline oxides' values were calculated beforehand in the DFT code, with the same PAW files. A threshold shift is the vacuum step of a blank, which is the same stack with a layer of HfO₂, less this stack's.", "check_against_measurements": "This method missed its check: for six elements, differences between mean shifts were 0.32 V off, where 0.25 was allowed and predicting no change gives 0.44. That supports a large change's direction, and not its size. The other quantities are unchecked. Measured with Al alone, in other stacks: +40 mV for each 10¹⁴/cm² (Suarez-Segovia et al., IEEE Electron Device Letters), and +0.12 V for 0.56 nm of its oxide (Zheng et al., IEEE Transactions on Electron Devices, 2022). No measured shift was compared for Th.", "limits": "There is no silicon channel, gate metal or fixed charge, and the layer was put at the interface by hand. The potentials have no explicit long-range electrostatics. PET-MAD's energies favour large dipoles more than r²SCAN's do, so it probably exaggerates differences between layers. The slab's free faces can set its gap. The melt's height is fixed by an assumed volume for each oxide, which the added thickness mostly repeats.", "note": "This is one small glass. Its step scatters from glass to glass by 0.6 to 1.2 V, depending on the layer, so only the mean of many is a prediction. A state's shares are as the DFT code divides it among the atoms, and another division would give other shares.", "zero_of_the_shifts": "The blank only adds HfO₂ to HfO₂, which should shift nothing, yet its vacuum step lies 0.26 ± 0.05 V from that of the stack with no layer, for an unknown cause. So the zero of these shifts is unsure by about that much, and those from the blank were mostly more negative than the measured ones. This layer's mean shift is negative from the blank and positive from the stack with no layer, so the calculation doesn't show which way it moves a threshold.", "threshold_shift_of_all_cells_V": {"mean": -0.252, "standard_error": 0.064, "cells": 127, "mean_from_the_stack_with_no_layer": 0.019}, "r2SCAN": {"vacuum_step_hafnia_less_silica_eV": -1.029, "slab_gap_eV": 4.088, "highest_filled_state_shares": {"O": 0.94, "Si": 0.0, "Hf": 0.05, "Al": 0.0, "Th": 0.0}, "lowest_empty_state_shares": {"O": 0.45, "Si": 0.0, "Hf": 0.43, "Al": 0.0, "Th": 0.13}, "threshold_shift_V": -0.433, "largest_force_left_eV_per_angstrom": 0.43, "dopants": {"Al": {"effective_coordination_number": 4.66, "oxygen_bond_angstrom": 1.832, "share_of_its_oxygens_on_Si": 0.1, "share_of_its_oxygens_on_Hf": 0.8}, "Th": {"effective_coordination_number": 5.64, "oxygen_bond_angstrom": 2.33, "share_of_its_oxygens_on_Si": 0.31, "share_of_its_oxygens_on_Hf": 0.62}}, "Si_O_Si_bridges": 43, "oxygens_on_one_Si": 10, "O_O_bonds": 0}, "structure_from_the_learned_potentials": {"cell_angstrom": [10.5, 10.5, 30.0], "elements": "O Si O O O O O O O O O O O Si Si Si O O Si Si O O O O Si Si O Si Si O Si O Si O O O O Si O Si Si O O O Si O O O O O Si O O O O O O O Si O Si O Si O O Si Si Si Si O O O Hf O O Hf Hf O O O O O O O O O O O O Hf O O O Hf O Hf O O O O O O Hf O Hf O O Hf Hf Hf O O Hf O O O Hf Hf O O O O Hf O Hf Hf O Hf O Hf O Hf O O Hf Hf O O O Hf O O O Hf O O Al O O O Th O Th Th Th Th Al O O O O O O O O O Th", "tags": "01100111000100001100110111110001100100111000001010010110000111100011001111121122222111212221111211212221112211212222112211212122112221122211121211111111111111111111111", "positions_angstrom": [[9.02, 7.674, 6.354], [7.877, 7.906, 12.44], [0.471, 7.637, 10.824], [6.569, 7.898, 8.964], [5.704, 0.952, 8.006], [5.838, 5.709, 15.748], [7.101, 6.522, 12.79], [2.651, 1.521, 10.231], [7.184, 9.766, 6.416], [5.627, 4.313, 5.788], [6.888, 3.154, 7.673], [1.941, 1.474, 12.913], [9.786, 10.264, 6.314], [10.114, 6.482, 6.692], [3.222, 9.884, 6.634], [6.782, 3.162, 6.045], [9.072, 8.165, 13.428], [9.048, 4.177, 15.371], [4.653, 4.762, 7.054], [9.652, 3.538, 6.329], [5.645, 6.013, 10.679], [3.437, 4.613, 15.455], [3.261, 10.345, 8.187], [5.731, 2.629, 10.054], [5.952, 5.529, 12.207], [1.9, 7.872, 10.022], [1.957, 9.493, 10.051], [10.187, 3.295, 14.592], [9.175, 4.836, 8.951], [6.327, 1.685, 5.554], [5.993, 0.391, 6.482], [7.073, 10.217, 10.265], [1.319, 7.227, 12.209], [0.166, 2.249, 6.187], [3.303, 5.57, 6.63], [1.654, 3.602, 11.302], [5.41, 5.811, 8.02], [2.508, 6.942, 7.046], [1.325, 8.189, 13.506], [5.619, 2.648, 11.65], [7.697, 8.861, 9.623], [2.224, 7.022, 8.639], [3.272, 8.268, 6.554], [9.987, 6.098, 8.284], [8.67, 9.215, 6.845], [1.891, 0.118, 6.013], [8.264, 7.988, 10.867], [4.352, 3.371, 7.89], [6.354, 1.338, 12.268], [10.084, 5.055, 5.882], [0.534, 0.724, 6.717], [9.845, 4.52, 10.433], [1.067, 7.062, 6.335], [2.748, 7.286, 11.326], [6.42, 3.95, 12.196], [8.748, 9.251, 8.466], [8.274, 3.358, 5.473], [9.363, 3.619, 7.912], [5.638, 2.512, 8.479], [4.066, 2.678, 12.119], [7.268, 0.06, 11.842], [4.742, 5.519, 13.269], [0.311, 4.39, 11.756], [4.597, 10.316, 5.914], [0.81, 0.624, 8.346], [6.348, 6.304, 9.22], [2.52, 2.293, 11.661], [4.465, 5.756, 14.874], [2.168, 0.381, 9.236], [7.698, 5.417, 9.215], [3.514, 3.464, 20.922], [3.928, 7.309, 14.908], [1.816, 4.836, 16.782], [2.298, 4.002, 18.65], [7.102, 3.816, 20.808], [1.969, 0.791, 24.094], [1.654, 4.98, 20.428], [0.197, 3.563, 20.876], [3.718, 7.19, 24.526], [3.718, 9.997, 24.467], [7.216, 9.999, 24.474], [7.22, 1.94, 24.525], [3.718, 4.748, 24.472], [9.255, 7.509, 17.9], [5.935, 0.492, 17.628], [7.973, 6.277, 20.215], [8.958, 4.794, 22.518], [3.963, 0.388, 19.658], [8.967, 7.516, 22.711], [8.967, 0.794, 24.097], [5.467, 10.042, 22.513], [9.65, 1.757, 14.642], [10.499, 4.788, 18.007], [5.736, 9.796, 20.394], [1.396, 1.073, 19.862], [1.968, 6.042, 24.099], [10.12, 3.601, 12.986], [6.335, 3.192, 16.812], [8.957, 10.043, 22.513], [8.286, 1.187, 17.116], [7.216, 4.75, 24.48], [5.467, 4.794, 22.518], [5.469, 0.793, 24.098], [9.007, 9.799, 18.977], [6.89, 2.004, 18.515], [3.788, 8.673, 20.893], [3.718, 1.938, 24.524], [0.219, 3.379, 22.999], [2.101, 9.733, 20.302], [5.235, 4.549, 20.343], [1.966, 4.79, 22.516], [6.993, 0.859, 20.241], [3.72, 8.628, 22.996], [1.969, 2.263, 22.707], [5.468, 7.515, 22.713], [1.966, 10.039, 22.511], [3.874, 7.298, 18.946], [8.93, 4.579, 20.022], [0.216, 9.998, 24.464], [0.219, 7.19, 24.524], [0.103, 6.207, 20.279], [1.13, 3.347, 15.382], [0.219, 8.627, 22.995], [3.466, 5.999, 20.414], [7.218, 3.384, 23.002], [9.14, 7.795, 19.901], [7.22, 7.192, 24.527], [3.719, 3.379, 22.998], [0.236, 8.988, 20.834], [8.572, 9.54, 16.961], [0.22, 1.939, 24.524], [8.967, 6.044, 24.102], [5.47, 2.266, 22.713], [8.778, 2.587, 19.288], [9.331, 5.744, 16.835], [5.469, 6.043, 24.102], [8.968, 2.267, 22.71], [0.217, 4.748, 24.47], [0.664, 6.232, 15.901], [3.104, 2.223, 19.235], [7.329, 8.71, 20.875], [1.968, 7.513, 22.709], [5.192, 0.891, 14.786], [7.218, 8.632, 22.999], [7.07, 8.319, 16.51], [5.297, 5.671, 18.624], [6.225, 4.928, 17.268], [6.73, 9.162, 12.639], [7.823, 10.267, 15.014], [2.824, 6.498, 17.425], [5.728, 9.062, 15.082], [5.194, 8.785, 18.715], [9.454, 0.87, 20.429], [10.245, 10.108, 13.793], [7.373, 1.946, 15.253], [1.96, 8.262, 15.943], [4.304, 10.376, 17.856], [3.259, 1.432, 17.368], [1.812, 10.453, 15.07], [7.86, 4.946, 17.958], [10.231, 9.2, 15.944], [3.936, 9.466, 16.384], [8.783, 0.323, 12.232], [0.805, 5.734, 12.515], [2.366, 8.78, 18.574], [5.116, 2.929, 19.132], [3.074, 1.66, 15.022]]}, "structure_after_r2SCAN": {"cell_angstrom": [10.5, 10.5, 30.0], "elements": "O Si O O O O O O O O O O O Si Si Si O O Si Si O O O O Si Si O Si Si O Si O Si O O O O Si O Si Si O O O Si O O O O O Si O O O O O O O Si O Si O Si O O Si Si Si Si O O O Hf O O Hf Hf O O O O O O O O O O O O Hf O O O Hf O Hf O O O O O O Hf O Hf O O Hf Hf Hf O O Hf O O O Hf Hf O O O O Hf O Hf Hf O Hf O Hf O Hf O O Hf Hf O O O Hf O O O Hf O O Al O O O Th O Th Th Th Th Al O O O O O O O O O Th", "tags": "01100111000100001100110111110001100100111000001010010110000111100011001111121122222111212221111211212221112211212222112211212122112221122211121211111111111111111111111", "positions_angstrom": [[9.02, 7.674, 6.354], [7.796, 7.922, 12.395], [0.438, 7.612, 10.747], [6.569, 7.898, 8.964], [5.704, 0.952, 8.006], [5.672, 5.721, 15.564], [6.946, 6.589, 12.787], [2.677, 1.536, 10.195], [7.184, 9.766, 6.416], [5.627, 4.313, 5.788], [6.888, 3.154, 7.673], [1.929, 1.513, 12.834], [9.786, 10.264, 6.314], [10.114, 6.482, 6.692], [3.222, 9.884, 6.634], [6.782, 3.162, 6.045], [8.961, 8.152, 13.416], [8.891, 4.184, 15.166], [4.653, 4.762, 7.054], [9.652, 3.538, 6.329], [5.603, 5.991, 10.644], [3.274, 4.588, 15.354], [3.261, 10.345, 8.187], [5.776, 2.677, 10.045], [5.854, 5.545, 12.184], [1.891, 7.872, 10.011], [1.959, 9.496, 10.057], [10.05, 3.259, 14.484], [9.175, 4.836, 8.951], [6.327, 1.685, 5.554], [5.993, 0.391, 6.482], [7.011, 10.24, 10.174], [1.245, 7.214, 12.156], [0.166, 2.249, 6.187], [3.303, 5.57, 6.63], [1.682, 3.654, 11.235], [5.41, 5.811, 8.02], [2.508, 6.942, 7.046], [1.194, 8.223, 13.405], [5.621, 2.691, 11.63], [7.679, 8.873, 9.603], [2.224, 7.022, 8.639], [3.272, 8.268, 6.554], [9.987, 6.098, 8.284], [8.67, 9.215, 6.845], [1.891, 0.118, 6.013], [8.246, 7.99, 10.842], [4.352, 3.371, 7.89], [6.359, 1.372, 12.231], [10.084, 5.055, 5.882], [0.534, 0.724, 6.717], [9.837, 4.502, 10.407], [1.067, 7.062, 6.335], [2.706, 7.287, 11.329], [6.395, 3.983, 12.237], [8.748, 9.251, 8.466], [8.274, 3.358, 5.473], [9.363, 3.619, 7.912], [5.638, 2.512, 8.479], [4.068, 2.719, 12.067], [7.242, 0.088, 11.739], [4.57, 5.514, 13.146], [0.308, 4.375, 11.71], [4.597, 10.316, 5.914], [0.81, 0.624, 8.346], [6.348, 6.304, 9.22], [2.53, 2.337, 11.606], [4.266, 5.743, 14.75], [2.168, 0.381, 9.236], [7.698, 5.417, 9.215], [3.222, 3.379, 20.712], [3.691, 7.267, 14.798], [1.589, 4.844, 16.643], [2.015, 3.902, 18.44], [6.826, 3.739, 20.461], [1.687, 0.718, 23.849], [1.371, 4.91, 20.203], [-0.068, 3.486, 20.638], [3.436, 7.116, 24.281], [3.436, 9.923, 24.222], [6.935, 9.925, 24.229], [6.938, 1.867, 24.28], [3.437, 4.674, 24.227], [9.019, 7.508, 17.703], [5.572, 0.424, 18.059], [7.692, 6.24, 19.979], [8.677, 4.721, 22.273], [3.626, 0.331, 19.695], [8.686, 7.442, 22.466], [8.686, 0.72, 23.852], [5.185, 9.969, 22.268], [9.492, 1.734, 14.573], [10.256, 4.807, 17.802], [5.6, 9.935, 20.099], [1.096, 1.008, 19.626], [1.687, 5.968, 23.854], [10.1, 3.518, 12.874], [6.089, 3.178, 16.654], [8.676, 9.969, 22.268], [7.807, 1.099, 16.979], [6.935, 4.676, 24.235], [5.186, 4.72, 22.272], [5.188, 0.719, 23.853], [8.712, 9.79, 18.795], [6.626, 2.071, 18.44], [3.38, 8.474, 20.655], [3.436, 1.864, 24.279], [-0.062, 3.305, 22.754], [1.829, 9.681, 20.097], [4.941, 4.497, 20.119], [1.684, 4.716, 22.271], [6.908, 0.955, 20.216], [3.439, 8.554, 22.751], [1.688, 2.19, 22.462], [5.187, 7.441, 22.468], [1.684, 9.965, 22.266], [3.665, 7.242, 18.842], [8.689, 4.579, 19.719], [-0.066, 9.924, 24.219], [-0.062, 7.116, 24.279], [-0.177, 6.149, 20.067], [0.976, 3.308, 15.291], [-0.063, 8.553, 22.75], [3.212, 5.864, 20.228], [6.937, 3.31, 22.756], [8.829, 7.787, 19.707], [6.938, 7.118, 24.282], [3.438, 3.305, 22.753], [-0.022, 8.901, 20.583], [8.35, 9.524, 16.789], [-0.062, 1.865, 24.278], [8.685, 5.97, 23.857], [5.189, 2.192, 22.468], [8.585, 2.588, 18.982], [9.125, 5.782, 16.6], [5.188, 5.969, 23.857], [8.687, 2.193, 22.465], [-0.064, 4.674, 24.225], [0.468, 6.247, 15.727], [2.812, 2.137, 19.083], [7.054, 8.683, 20.642], [1.687, 7.439, 22.464], [5.073, 0.914, 14.671], [6.936, 8.559, 22.754], [6.83, 8.337, 16.357], [5.067, 5.654, 18.428], [6.018, 4.928, 17.081], [6.668, 9.197, 12.502], [7.635, 10.267, 14.829], [2.532, 6.508, 17.353], [5.552, 9.042, 14.866], [4.962, 8.687, 18.594], [9.247, 0.91, 20.212], [10.146, 10.126, 13.707], [7.174, 1.962, 15.066], [1.792, 8.285, 15.854], [3.949, 10.19, 17.815], [3.05, 1.292, 17.266], [1.668, 10.447, 14.936], [7.658, 4.957, 17.723], [10.076, 9.261, 15.845], [3.843, 9.488, 16.179], [8.771, 0.324, 12.056], [0.74, 5.725, 12.491], [2.318, 8.968, 18.247], [4.792, 2.917, 18.911], [2.944, 1.652, 14.991]]}, "run_times": ["melt and quench of 2 cells with the learned potential PET-MAD, 64 runs (167 atoms): 3,600 to 5,682 s each on 4 vCPUs (AMD EPYC).", "r²SCAN relaxation, 127 runs (167 atoms): 162 to 1,112 s each on 16 vCPUs (AMD EPYC, Intel Xeon).", "HSE06 single point, 4 runs (167 atoms): 688 to 862 s each on 16 vCPUs (AMD EPYC, Intel Xeon)."]}